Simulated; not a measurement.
{"formula": "RhPtAu2", "space_group": "P4mm", "property": "magnetic ground state among collinear orders", "method": {"name": "r²SCAN", "program": "dft", "known_error": "On metals with no moment on V to Ni or in an f shell in our tests, it told rightly whether a magnet has a net moment or is an antiferromagnet in 4 of 7, gave moments to 7 of 18 that have no magnetic order, and made weak magnets' moments several times too large. Its competing phases and elements may have used any of our builds. Put on one zero, their energies agreed within 0.13 meV per atom in nine of ten, but about one magnetic run in fifty ended in another state."}, "notes": ["The moments are spins alone, and a site's is that within a sphere whose radius is about 0.4 of its atom's shortest bond.", "A label such as Au2 counts that element's sites, in the structure's order.", "The values with spin–orbit coupling rest on a further run, with no atom moved and the spins started along c. All the others leave it out.", "The magnetic orders were compared without spin–orbit coupling, which is strong on Rh, and can change which is lowest.", "r²SCAN can give a metal moments that are too large, or that the real one lacks, and can choose the wrong order."], "caution": "Some of these results are doubtful; see the notes after them.", "structure": {"cell": {"a": 2.815, "c": 8.118}, "sites": [["Rh", "1a", 0, 0, 0], ["Pt", "1b", 0.5, 0.5, 0.2242], ["Au", "1a", 0, 0, 0.4824], ["Au", "1b", 0.5, 0.5, 0.7508]], "relaxed_in": "r²SCAN", "starting_structure": "a calculated one from the Alexandria database"}, "values": {"magnetic_order": "antiferromagnetic", "kind_of_order_is_decided_in_this_method": true, "net_moment_μB_per_formula_unit": 0.0, "site_moments_μB": {"Rh": [1.02, -1.02], "Pt": [0.38, -0.38], "Au2": [0.04, -0.04]}, "with_spin_orbit": {"sizes_of_spin_moments_μB": {"Rh": 0.93, "Pt": 0.34}}, "without_it_on_the_same_k_points": {"sizes_of_spin_moments_μB": {"Rh": 1.08, "Pt": 0.41}}, "list_of_orders": [{"order": "the ground state's order (spins opposed in none of the Rh–Rh pairs at 2.82 Å, none at 3.98 Å and all of the Pt–Rh pairs at 6.61 Å)", "energy_meV_per_magnetic_atom": -6.1}, {"order": "parallel spins", "energy_meV_per_magnetic_atom": 0}, {"order": "spins opposed in 1/4 of the Rh–Rh pairs at 2.82 Å, half at 3.98 Å and all of the Pt–Rh pairs at 6.61 Å (0.7 μB on Rh and 0.3 μB on only half of the Pt)", "energy_meV_per_magnetic_atom": 54}]}, "ground_state": {"method": "r²SCAN", "program": "dft", "energy_above_hull_meV_per_atom": 64}, "notes_on_the_results": {"notes": ["By their coarse meshes of k-points, the list's energies can be several meV off.", "Spins are parallel out to 7.96 Å, and opposed in all of the Rh–Rh pairs at 8.12 Å and in none at 8.45 Å. The spins form alternating (001) layers, 8.1 Å apart.", "This is the lowest state found from 11 collinear starts. The list's distances and energies, per Rh, are from rougher runs with fewer k-points, on the structure relaxed from parallel spins. With the full k-points, and relaxed only where that promised a gain, this state lies 8.7 meV per Rh below parallel spins. Relaxing this order promised next to no gain, so its structure is the one to which the parallel start relaxed. The list leaves out further states, from +73 up."]}}